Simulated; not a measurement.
{"formula": "Gd2TiO5", "space_group": "P2_1/c", "property": "band gap and magnetic moments under pressure", "method": {"name": "r²SCAN, from cells of slightly less and more volume with the shape and atoms relaxed, at 0 K", "program": "dft", "known_error": "In our tests of r²SCAN on nine mostly stiff crystals without moments, the gap's dE/d ln V was on average 1.0 eV from the measured one and its dE/dP 7 meV per GPa, though a soft crystal's error per GPa can be many times that, and those tests say nothing of a magnet's slopes."}, "notes": ["The remaining notes are on the crystal's structure and ground state.", "In a wide-gap oxide of Ti, V, Nb, Ta, Mo or W, the gap in r²SCAN is typically 0 to 15% below the measured edge of absorption, by our tests.", "r²SCAN can choose the wrong magnetic order, or give one to a crystal that really has none."], "caution": "Some of these results are doubtful; see the notes after them.", "structure": {"cell": {"a": 9.495, "b": 7.067, "c": 6.915, "beta": 97.55}, "sites": [["Gd", "4e", 0.0316, 0.1194, 0.228], ["Gd", "4e", 0.349, 0.1442, -0.0283], ["Ti", "4e", 0.2992, 0.6027, -0.0266], ["O", "4e", 0.107, 0.6439, 0.9639], ["O", "4e", 0.1035, 0.1198, 0.9135], ["O", "4e", 0.2803, 0.0711, 0.2724], ["O", "4e", 0.3605, 0.0697, 0.6531], ["O", "4e", 0.4042, 0.6815, 0.4822]], "relaxed_in": "r²SCAN", "starting_structure": "a calculated one from the Materials Project"}, "values": {"gap_slope_with_pressure_meV_per_GPa": null, "gap_slope_with_log_volume_eV": null, "least_direct_gap_slope_with_log_volume_eV": null, "log_moment_slope_with_log_volume": 0.02, "hydrostatic_bulk_modulus_GPa": 103}, "ground_state": {"method": "r²SCAN", "program": "dft", "energy_above_hull_meV_per_atom": 48, "band_gap_eV": 4.36, "magnetic_order": "antiferromagnetic", "kind_of_order_is_decided_in_this_method": false}, "notes_on_the_results": {"notes": ["With 2% less and more volume (steps of 0.02 in ln V), and the shape and atoms relaxed, in the same magnetic order, the pressure changes by +2.14 and −1.97 GPa, which is a bulk modulus of 103 GPa. Each 1% of volume changes a by 0.56%, b by −0.01% and c by 0.53%, and the angles too.", "The r²SCAN gap changes by −74 meV when squeezed and by +34 meV when stretched. Those make no single slope. The squeezed side alone gives a dE/d ln V of 3.70 eV and the stretched side 1.69, and neither counts as a result.", "The least direct gap changes by −75 meV when squeezed and by +45 meV when stretched. Those make no single slope. The squeezed side alone gives a dE/d ln V of 3.74 eV and the stretched side 2.24, and neither counts as a result.", "The integral of the spin density's size, which is 1.76 μB per atom, changes by −0.04% when squeezed and by +0.04% when stretched, so d ln m/d ln V is 0.02.", "The remaining notes are on the crystal's structure and ground state.", "The crystal's relaxation moved far from the starting structure.", "The crystal lies 48 meV per atom above another structure of this formula, one from the Materials Project in space group Pnma.", "The magnetic order is undecided, since the lowest states are too close to rank with confidence."]}, "run_times": {"this_property": ["r²SCAN relaxation in a fixed cell, 9 runs (32 atoms, 90 k-points, spin-polarised): from 2.0 min to 8.9 min (both of those: 4 steps) on 16 vCPUs, summing to 48 min.", "r²SCAN single point with band energies, 3 runs (32 atoms, 90 k-points, bands at 29 k-points, spin-polarised): 1.7 to 1.8 min each on 16 vCPUs (Intel Xeon), summing to 5.2 min.", "Together these used 14 vCPU-hours."]}}